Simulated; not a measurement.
{"formula": "Ba3Pt", "space_group": "Cmmm", "property": "plasma frequency and Fermi velocity", "method": {"name": "r²SCAN+rVV10", "program": "The DFT code and BoltzTraP2 26.3.1", "known_error": "In our tests on 28 metals, its plasma frequencies missed the measured ones by 13% in the median and were mostly too high, most of all in the magnets Fe and FeSn, at 1.7 and 2.6 times the measured."}, "notes": ["BoltzTraP2 interpolated the bands from 108 irreducible k-points. The sums over the Fermi surface are at 300 K, without spin–orbit coupling. The plasma frequency is Drude's, unscreened. All electrons are taken to have one mean free path λ, which isn't calculated. Correlations that make electrons heavier are left out.", "These are the figures of the magnetic order that is given, and can change much with that order."], "caution": "The crystal's structure or ground state is in some doubt; see the notes after the results.", "values": {"plasma_frequency_eV": 2.34, "rms_fermi_velocity_1e5_m_per_s": 3.79, "resistivity_times_mean_free_path_1e-16_ohm_m2": 35.4, "lowest_plasma_frequency_eV": 1.59, "highest_plasma_frequency_eV": 2.89, "resistivity_times_mean_free_path_along_best_axis_1e-16_ohm_m2": 23.3, "resistivity_times_mean_free_path_along_worst_axis_1e-16_ohm_m2": 70.3}, "structure": {"cell": {"a": 6.393, "b": 13.854, "c": 4.532}, "sites": [["Ba", "2a", 0, 0, 0], ["Ba", "4j", 0, 0.3496, 0.5], ["Pt", "2b", 0.5, 0, 0]], "relaxed_in": "r²SCAN+rVV10", "starting_structure": "a calculated one from the Alexandria database"}, "ground_state": {"method": "r²SCAN+rVV10", "program": "dft", "energy_above_hull_meV_per_atom": null, "magnetic_order": "antiferromagnetic"}, "notes_on_the_results": {"notes": ["The plasma frequency is 2.89 eV along a, 2.36 along c and 1.59 along b, with a root mean square of 2.34. On their own k-mesh, these sums have 0.73 states per eV and atom at the Fermi level.", "The resistivity times λ is 23.3 × 10⁻¹⁶ Ω m² along a, 36.2 along c and 70.3 along b, with a harmonic mean of 35.4.", "The remaining notes are on the crystal's structure and ground state.", "The spin density's absolute value adds up to 1.05 μB per formula unit, and the moments within atomic spheres, without their signs, to 0.04. Before it's relaxed, this state lies 10.8 meV per atom below the one without spin. DFT often gives a metal weak moments that the real one lacks, so this one's may not be real.", "A further run with spin–orbit coupling ended with markedly other moments than the ground state's, which may or may not be the coupling's doing.", "The energy above the hull has no value, since the competing phases weren't searched for spins that no one atom holds, which could lower them too. The crystal's state without spin lies at least 52 meV per atom above the hull, by our list of measured and predicted phases in the same method, and perhaps much more. Another structure of this formula, one from our own calculations in space group R-3, lies 52 meV per atom below the crystal's state without spin."]}, "run_times": {"this_property": ["r²SCAN+rVV10 single point with band energies, 2 runs (8 atoms, 576 k-points, spin-polarised): 7.1 min (bands at 48 k-points) and 9.6 min (bands at 108 k-points) on 4 vCPUs (Intel Xeon).", "r²SCAN+rVV10 single point with band energies (8 atoms, 576 k-points, bands at 320 k-points, spin-polarised): 1.7 min on 16 vCPUs (Intel Xeon).", "BoltzTraP2, band interpolation and Boltzmann transport, 2 runs (8 atoms, 14 bands): 3 s (48 irreducible k-points) and 3 s (108 irreducible k-points) on 4 vCPUs (AMD EPYC).", "Together these used 94 vCPU-minutes."]}}